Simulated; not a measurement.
{"fragment": "Rh(cod)Cp", "formula": "RhC13H17", "abbreviations": {"cod": "1,5-cyclooctadiene, C8H12", "Cp": "cyclopentadienyl, C5H5"}, "face": "Rh(211)", "about": "Part of a network of reactions for the thermal atomic layer deposition of Rh on itself. The slab was cut from the crystal at rev-vdW-DF2's lattice (a = 3.811 Å), and is 8.4 Å thick, with its lowest 50% of atoms held. It has (111) terraces three atoms wide, between (100) steps. In rev-vdW-DF2's tests of this slab with Cl, CO and an adatom, a finer k-mesh than the energies' moved an energy of adsorption by up to 0.02 eV (1.3%), a wider cell (where the site was the same) by 0.006 eV (0.4%), and more held layers by 0.03 eV (1.7%), where the percentages are of those energies' mean size. The clean slab has no moment in rev-vdW-DF2, but r²SCAN+rVV10 has a magnetic state that is 2 meV an atom lower, which isn't used.", "method": "Plane-wave PAW DFT. rev-vdW-DF2 made the structures and vibrations, from starts that learned potentials proposed, and r²SCAN+rVV10, optB88-vdW and RPBE are single points on those structures. optB88-vdW is close kin to rev-vdW-DF2, so their agreement shows little, and RPBE has no dispersion, so it binds large fragments too weakly. A star marks what is adsorbed. Each fragment is alone in its cell on a clean face, where a film that grows is crowded and rough. Energies are electronic, with no zero-point energy unless they say so. The slab is Rh120, with its lowest 60 atoms held, in a cell of 1.78 nm² by 27.5 Å, with a dipole correction. Its k-mesh is 2×2 shifted for structures and 2×2 shifted for energies, which are extrapolated from a Gaussian smearing of 0.2 eV. Each energy had a search for lower electronic states. rev-vdW-DF2's also tested for a magnet, and the other methods have spin only where it found one. Free molecules and solids were relaxed in rev-vdW-DF2 too, in cells and meshes of their own, and each method has one cutoff for them and the slab. Atoms count as bonded within 1.22 times the sum of their covalent radii plus 0.1 Å, and hollows of different stacking aren't told apart. Wavenumbers are with the slab held still, so by the reduced mass the stretch of a bond to one of its atoms is too low, by up to about half where that atom is much the lighter.", "search": "The learned potential PET-MAD relaxed 112 starts, which were made by bringing the free molecule down onto the face, so a form that lies behind a barrier isn't among them. It then tried 96 changes to the lowest. Another learned potential relaxed 144 more starts. DFT relaxed 3 of the proposed structures.", "known_errors": ["Against 9 binding energies of H, O and small molecules on Ru, Rh and Ir, derived from measurements, the mean absolute error was 0.33 eV (29% of the mean size) in rev-vdW-DF2, 0.49 (43%) in r²SCAN+rVV10, 0.33 (29%) in optB88-vdW and 0.29 (25%) in RPBE. In rev-vdW-DF2, all of them were too strong. RPBE's error is mostly that of NH₃ and two alkanes, which it binds too weakly or not at all. In rev-vdW-DF2, 7 differences between them of over 0.2 eV (0.61 on average) were 25% off, and 100% had the right sign. So rev-vdW-DF2 missed our pass mark (0.2 eV and 25%, with differences under 50% off and 85% right in sign). Trends between faces are barely tested. No measured case had a halogen, a precursor or a large ligand, or was on Mo or a compound.", "In all 26 whole reactions that were checked against tabulated enthalpies (of metal halides, carbonyls and RuO₄), all four methods put the way from the gaseous precursor to the film too far uphill, by a mean 1.6 to 1.9 eV a molecule (47% to 57% of the mean size). Their spread doesn't show this error, and how it's shared among the steps is unknown.", "A random 75 early fragments were searched again, about three times as hard and from another seed. In rev-vdW-DF2 that found a state over 0.1 eV lower (3% of a mean formation energy) in 6 of them, by at most 0.8 eV. The larger ones among them had had about 50 to 65 starts on PET-MAD, where later ones have 112."], "adsorption_energy_eV": {"reaction": "Rh(cod)Cp(g) → Rh(cod)(Cp)*", "rev-vdW-DF2": -3.16, "r²SCAN+rVV10": -3.76, "optB88-vdW": -3.07, "RPBE": 0.18, "range": "3.94 eV, 155% of their mean size (0.69 eV without RPBE)", "signs": "differ, but only by RPBE's"}, "formation_energy_eV": {"reaction": "Rh(solid) + 13 CH4(g) → Rh(cod)(Cp)* + 17.5 H2(g)", "rev-vdW-DF2": 10.77, "r²SCAN+rVV10": 11.85, "optB88-vdW": 10.86, "RPBE": 16.02, "range": "5.25 eV, 42% of their mean size (1.08 eV without RPBE)", "signs": "agree"}, "desorption": {"about": "Whole, by detailed balance with an ideal gas, assuming that every collision sticks with no barrier, on 15 sites a nm². It may react sooner. The adsorbate's atoms vibrate harmonically on a rigid slab, with imaginary modes and those under 50 cm⁻¹ raised to that, which understates the entropy of what is loosely bound.", "°C": [200, 300, 400], "rev-vdW-DF2_zero_point_change_on_adsorbing_eV": -0.17, "free_energy_of_adsorption_at_10_Pa_eV": {"rev-vdW-DF2": [-1.8, -1.5, -1.19], "r²SCAN+rVV10": [-2.4, -2.09, -1.79], "optB88-vdW": [-1.71, -1.4, -1.1]}, "log10_rate_constant_per_s": {"rev-vdW-DF2": [-15.5, -9.5, -5.3], "r²SCAN+rVV10": [-21.9, -14.8, -9.8], "optB88-vdW": [-14.5, -8.7, -4.6], "range": [7.4, 6.1, 5.2]}, "unbound_at_this_structure_or_too_weakly_bound_for_a_rate_in": ["RPBE"]}, "in_rev-vdW-DF2": {"bonded": "Rh to 5 Rh; C to 1 Rh (×5)", "bonds_to_the_slab_Å": {"Rh1–Rh(s)": [2.7, 2.71, 2.71, 2.73, 2.82], "C2–Rh(s)": [2.11], "C22–Rh(s)": [2.04], "C24–Rh(s)": [2.21], "C26–Rh(s)": [2.13], "C30–Rh(s)": [2.26]}, "own_bonds_Å": {"Rh1–C4": 2.23, "C2–C4": 1.47, "C4–C6": 1.53, "C6–C9": 1.54, "Rh1–C12": 2.22, "C9–C12": 1.51, "Rh1–C14": 2.23, "C12–C14": 1.4, "C14–C16": 1.5, "C2–C19": 1.51, "C16–C19": 1.54, "C22–C24": 1.48, "C24–C26": 1.48, "Rh1–C28": 2.17, "C26–C28": 1.5, "C22–C30": 1.47, "C28–C30": 1.48}, "bader_charge_e": -0.2, "bader_charges_e": {"Rh1": 0.26, "C2": -0.1, "C4": -0.09, "C6": 0.05, "C9": 0.05, "C12": -0.07, "C14": -0.09, "C16": 0.03, "C19": 0.03, "C22": -0.1, "C24": -0.1, "C26": -0.09, "C28": -0.08, "C30": -0.1}, "work_function_eV": {"clean": 5.14, "with_it": 4.26}, "d_band_centre_of_the_bonded_atoms_when_clean_eV": -1.77, "largest_move_of_a_slab_atom_Å": 0.17, "wavenumbers_cm-1": "64 72 100 125 128 137 161 174 186 194 203 221 260 262 285 309 329 330 363 391 436 502 547 548 557 616 664 709 729 734 741 758 768 773 802 808 843 850 856 888 897 909 926 941 952 956 966 991 1003 1015 1034 1047 1081 1118 1142 1165 1177 1192 1198 1209 1213 1216 1262 1269 1283 1292 1296 1314 1322 1334 1350 1385 1416 1432 1450 1467 2710 2806 2829 2876 2885 2894 2899 2899 2926 2929 2931 2938 2965 2984 3005 3026 3045", "poses_and_their_eV_above_it_on_the_structures_mesh": [["Rh to 5 Rh; C to 1 Rh (×5)", 0.0], ["Rh to 3 Rh; C to 1 Rh (×4)", 0.12], ["Rh to 3 Rh; C to 1 Rh (×4)", 0.14]], "structure_Å": "Rh1 0.00 0.00 0.99; C2 -2.41 1.15 2.17; H3 -3.50 1.01 2.30; C4 -1.62 -0.03 2.53; H5 -2.24 -0.93 2.37; C6 -0.96 -0.14 3.91; H7 -0.75 -1.20 4.10; H8 -1.69 0.17 4.67; C9 0.35 0.66 4.06; H10 1.05 0.11 4.71; H11 0.16 1.62 4.57; C12 1.00 0.95 2.73; H13 2.05 0.67 2.60; C14 0.51 1.97 1.90; H15 1.29 2.41 1.23; C16 -0.57 2.97 2.20; H17 -0.15 3.71 2.91; H18 -0.75 3.54 1.27; C19 -1.94 2.48 2.73; H20 -2.69 3.27 2.51; H21 -1.92 2.40 3.83; C22 -0.06 -4.14 1.49; H23 -0.31 -4.97 2.17; C24 1.32 -4.03 0.96; H25 1.99 -4.88 1.18; C26 1.82 -2.67 1.25; H27 2.76 -2.60 1.82; C28 0.68 -1.89 1.83; H29 0.92 -1.49 2.82; C30 -0.51 -2.78 1.81; H31 -1.26 -2.68 2.60; Rh(s) -0.17 1.29 -1.38; Rh(s) 0.38 -1.35 -1.36; Rh(s) 2.25 0.38 -0.66; Rh(s) -2.38 0.88 0.08; Rh(s) -1.73 -1.89 0.12; Rh(s) -1.37 -4.52 -0.03; Rh(s) 0.93 -4.04 -1.21; Rh(s) 2.77 -2.23 -0.62"}, "notes_on_the_results": {"doubts": ["It has a ring that lies on the slab, and holds its Rh by only one carbon, so it's well on the way to splitting."]}, "run_times": ["a search for a fragment's poses with the learned potential PET-MAD (151 atoms): 1,930 s on 16 vCPUs (Intel Xeon).", "relaxations with a learned potential, and not DFT (151 atoms): 34 s on one shared H100.", "rev-vdW-DF2 relaxation of a slab, 4 runs (120 to 151 atoms): 124 to 2,702 s each on 16 vCPUs (AMD EPYC, Intel Xeon).", "rev-vdW-DF2 single point on a slab, with a search for lower electronic states, 3 runs (120 to 151 atoms): 92 to 1,969 s each on 16 vCPUs (AMD EPYC, Intel Xeon).", "r²SCAN+rVV10 single point on a slab, with a search for lower electronic states, 2 runs (120 to 151 atoms): 231 to 1,286 s each on 16 vCPUs (AMD EPYC, Intel Xeon).", "optB88-vdW single point on a slab, with a search for lower electronic states, 2 runs (120 to 151 atoms): 150 to 309 s each on 16 vCPUs (AMD EPYC, Intel Xeon).", "RPBE single point on a slab, with a search for lower electronic states, 2 runs (120 to 151 atoms): 76 to 243 s each on 16 vCPUs (AMD EPYC, Intel Xeon).", "rev-vdW-DF2 force constants of an adsorbate by finite differences in the DFT code, 6 runs (151 atoms): 1,604 to 6,779 s each on 16 vCPUs (AMD EPYC, Intel Xeon)."]}